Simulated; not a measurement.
{"material": "amorphous Zn₅₃Sn₄₇ oxide", "nominal_atomic_percent": {"O": 59.51, "Sn": 19.03, "Zn": 21.46}, "how_its_cells_were_made": "The learned potential PET-MAD-S 1.6 cooled 6 melts of about 100 atoms (starting temperature 3300 to 3800 K) at 74 to 84 K/ps, with its pressure corrected to DFT's, to 45% of their starting temperature, and then to 300 K in a few ps. VASP, in r²SCAN+rVV10 without spin, then relaxed each glass's atoms and volume at 0 K. Springs kept the hot anions from pairing. So fast a quench leaves more disorder than a real glass has, and the composition may really crystallise or unmix.", "cell": "Number 1 of 6. One cell's values scatter about the glass's.", "atoms_in_the_cell": {"O": 59, "Sn": 19, "Zn": 21}, "structure": {"method": "A learned potential's quench, last relaxed in r²SCAN+rVV10 by our DFT code.", "cubic_cell_side_angstrom": 10.661, "positions_angstrom": {"O": [[9.85, 8.45, 8.57], [6.58, 5.07, 8.86], [0.5, 7.64, 0.13], [6.81, 1.73, 2.33], [1.9, 2.71, 0.9], [4.26, 8.87, 2.88], [5.98, 5.66, 3.49], [9.81, 9.05, 4.84], [6.45, 2.4, 7.38], [4.13, 4.33, 7.13], [3.79, 0.82, 7.37], [8.79, 7.88, 2.2], [10.66, 5.23, 1.51], [9.84, 2.8, 1.67], [3.78, 8.77, 10.6], [2.5, 4.44, 3.08], [9.61, 2.86, 6.97], [5.62, 2.22, 10.08], [0.31, 3.73, 4.37], [8.86, 0.24, 7.59], [1.45, 4.57, 6.39], [3.57, 8.89, 6.12], [7.48, 1.07, 5.31], [10.18, 6.18, 3.95], [1.86, 6.54, 8.53], [4.89, 0.29, 4.82], [3.26, 6.12, 0.84], [3.58, 3.83, 9.61], [2.02, 9.94, 4.18], [3.32, 0.73, 10.16], [4.81, 3.81, 1.66], [8.15, 3.26, 4.03], [7.25, 9.94, 3.25], [1.73, 7.27, 2.89], [8.83, 5.94, 10.14], [1.52, 2.56, 7.97], [9.54, 0.25, 2.15], [1.19, 10.23, 1.52], [2.44, 2.09, 5.01], [8.21, 10.18, 10.28], [5.48, 6.73, 6.6], [3.85, 1.21, 2.23], [10.19, 1.14, 4.64], [6.44, 7.4, 1.09], [7.87, 4.68, 1.72], [1.85, 9.37, 8.72], [9.38, 6.21, 7.17], [7.04, 7.65, 8.88], [3.56, 6.21, 4.56], [7.1, 4.79, 6.04], [0.4, 4.64, 9.51], [5.97, 10.02, 8.1], [8.48, 2.63, 9.98], [1.4, 7.31, 5.63], [0.3, 0.8, 9.78], [5.87, 10.35, 0.89], [7.52, 8.38, 6.46], [1.14, 0.43, 6.66], [5.15, 3.36, 4.44]], "Sn": [[6.45, 3.69, 2.84], [7.35, 6.36, 7.35], [5.08, 5.14, 5.46], [8.44, 1.19, 3.51], [5.36, 3.55, 8.57], [1.44, 5.43, 4.55], [2.09, 0.7, 8.53], [3.0, 0.29, 5.61], [7.86, 2.91, 6.06], [7.97, 9.37, 8.44], [2.17, 4.45, 8.25], [3.89, 2.41, 0.49], [10.37, 6.54, 9.01], [5.4, 0.02, 2.86], [9.34, 4.17, 0.23], [10.6, 7.15, 2.07], [0.7, 2.56, 5.92], [2.9, 8.15, 4.28], [0.37, 1.34, 1.09]], "Zn": [[3.41, 2.77, 3.53], [10.02, 10.45, 6.17], [7.44, 6.53, 2.5], [0.19, 9.45, 9.93], [9.5, 1.72, 8.64], [3.01, 10.09, 1.16], [1.85, 4.68, 1.18], [4.07, 5.51, 2.52], [5.36, 8.61, 6.88], [4.6, 7.69, 1.28], [10.05, 7.29, 5.63], [7.22, 1.24, 0.14], [4.95, 10.15, 9.77], [5.79, 0.74, 6.6], [2.08, 8.12, 7.29], [2.45, 7.42, 10.25], [7.62, 9.17, 1.19], [9.64, 4.3, 3.16], [0.24, 10.16, 3.48], [7.87, 9.07, 4.76], [6.89, 6.32, 10.31]]}}, "density": {"method": "The volume that VASP's r²SCAN+rVV10 gave after the learned potential's quench.", "known_error": "It was 4% from the measured density (root mean square) in 45 oxide glasses and dense films.", "g_per_cm3": 6.27}, "thermal_conductivity": {"method": "Calculated by the harmonic theory of Allen and Feldman, in r²SCAN+rVV10 without spin, by our plane-wave PAW DFT code. That relaxed the cell's atoms again at its volume, to 0.003 eV/Å, and found its force constants by perturbation theory, at 500 eV and Γ. They were interpolated to 4×4×4 wavevectors, with the long-ranged forces of the Born charges. A mode's diffusivity sums its couplings to the others by the heat flux, and we gave that sum's delta function a Gaussian's standard deviation of 1 meV, which is four spacings of the lower half of the modes. The modes have Bose–Einstein statistics, and the structure is frozen at every temperature. Anharmonicity, the long free paths of sound waves, any electrons' heat and a film's interfaces are left out.", "known_error": "It usually reads low, and it failed its check on films. For about 55 bulk oxide glasses at room temperature, it gave a median 0.8 of the measured value, and 0.65 to 1.1 for eight in ten. About a quarter of those were measured as diffusivities, which we multiplied by our own heat capacities. For 19 oxide and nitride films the median was 0.8 too, but that range was 0.5 to 1.6, and it predicted the changes between one laboratory's films no better than assuming none. In–Zn and In–Ga–Zn oxides read 0.45 to 0.75, and no oxide of Hf or Zr could be checked. Other temperatures are nearly unchecked, and the cold values can be much lower still, as Si₃N₄'s was at 100 K.", "at_300_k_w_per_m_k": 0.827, "along_x_y_and_z_at_300_k_w_per_m_k": [0.795, 0.839, 0.848], "by_temperature_w_per_m_k": {"100 K": 0.457, "150 K": 0.606, "200 K": 0.708, "250 K": 0.778, "300 K": 0.827, "400 K": 0.887, "500 K": 0.919, "600 K": 0.939}}, "dielectric_response": {"method": "Perturbation theory in r²SCAN+rVV10 by our DFT code, on a shifted 2×2×2 mesh, with the ions' part from the harmonic modes at Γ. One soft mode can dominate that part in a cell.", "known_error": "These weren't themselves checked against measurements. In 356 oxide cells both constants were a median 2% above those of a method in VASP, whose static constant erred by about 25% against measured oxides. That one was 1.6 to 1.8 times too high for five of nine films with much La or Zr, and only 0.4 to 0.6 of the four highest measured constants, those of Nb₂O₅, SrTa₂O₆, LaLuO₃ and a bismuth borate.", "electronic_dielectric_constant": 4.32, "static_dielectric_constant": 14.3, "mean_born_charges_e": {"O": -2.08, "Sn": 4.03, "Zn": 2.19}}, "run_times": ["r²SCAN+rVV10 relaxation, perturbation theory with a field and Allen–Feldman sums in our DFT code (99 atoms): 640 s on 16 vCPUs (AMD EPYC)."]}